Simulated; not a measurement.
{"formula": "BaLaAuO3", "space_group": "Cmcm", "property": "orbital make-up of the electronic states", "method": {"name": "r²SCAN, with Löwdin's projections of the states", "program": "our DFT code", "known_error": "In our tests on 61 crystals, our DFT code and VASP agreed within 0.05 eV on a centre and 1 point on a share nine times in ten, but another choice of orbitals often changes a share by 10 to 60% of itself, and typically moves a centre by 0.1 eV, or by 0.3 for an early metal's d and 0.7 for a metal's p."}, "notes": ["Our DFT code projects the states on free atoms' orbitals, made orthogonal by Löwdin's method, and our own script averages over energy, so counts and shares are approximate.", "A shell's centre is the mean energy of the middle 80% of its filled states, over all its element's atoms, and its marks are the means around their 10% and 90% points. Its count includes its share of the bonds, so a formally empty shell has one too.", "What a shell has below the lowest energy that is counted, as in the 2s bands of N, O and F, is left out, so its count can be short.", "Energies are from the valence-band top, and states are counted down to −12 eV, or −17 for Ba 5p. A shell may have gaps between its marks, so its centre is a mean and needn't be a level. Weight in a distant band can pull a mark far out, and the centre too.", "The shares of the highest filled and the lowest empty state are means over any states that are degenerate with them. Those within 0.3 eV can differ, since a flatter band nearby can outweigh that state.", "The rest of the states lies in shells that aren't named, such as most elements' outer s, or in no orbital, as between the atoms. Most metals' empty p shells aren't projected on, so their neighbours' counts and shares take in part of that weight.", "The empty d shell of Ba is projected on for the shares, and not for the counts.", "The d shells of Ba and La are wide enough to take in part of the neighbours' states, so their weight in the filled states can be too high.", "The f shell of La is empty in the free atom, so its count is mixed in from other states, and its weight in the filled states depends much on the projection.", "r²SCAN puts the empty f levels of La too low, so their share of the lowest empty states can be too high.", "These states are calculated without spin–orbit coupling, which would split Au 5d and Ba 5p.", "The remaining notes are on the crystal's structure and ground state.", "In our tests on compounds of Rh, Ir, Pd, Pt or Au with oxygen or a halogen, the gap in r²SCAN was typically 30 to 50% narrower than HSE06's, which may itself be too wide.", "With spin–orbit coupling a gap in r²SCAN is usually too narrow, so it needn't be nearer the real one than the gap without."], "values": {"filled_shells": {"Ba 5p": {"electrons_per_atom": 5.8, "centre_eV": -11.15, "lower_mark_eV": -11.4, "upper_mark_eV": -10.1}, "La 5d": {"electrons_per_atom": 1.3, "centre_eV": -2.34, "lower_mark_eV": -4.3, "upper_mark_eV": -0.8}, "La 4f": {"electrons_per_atom": 0.2, "centre_eV": -1.17, "lower_mark_eV": -3.2, "upper_mark_eV": -0.3}, "Au 5d": {"electrons_per_atom": 9.3, "centre_eV": -3.13, "lower_mark_eV": -4.6, "upper_mark_eV": -0.7}, "O 2p": {"electrons_per_atom": 5.0, "centre_eV": -1.84, "lower_mark_eV": -4.4, "upper_mark_eV": -0.4}}, "shares_within_0.3_eV_of_the_valence_band_top_percent": {"O 2p": 67, "Au 5d": 26, "La 4f": 2, "La 5d": 1, "Ba 5d": 1, "the rest": 3}, "shares_within_0.3_eV_of_the_conduction_band_bottom_percent": {"La 5d": 45, "O 2p": 15, "Ba 5d": 12, "La 4f": 3, "Au 5d": 1, "the rest": 24}, "shares_of_the_highest_filled_state_percent": {"O 2p": 69, "Au 5d": 26, "La 4f": 2, "the rest": 2}, "shares_of_the_lowest_empty_state_percent": {"La 5d": 50, "O 2p": 18, "Ba 5d": 10, "the rest": 22}}, "structure": {"cell": {"a": 3.993, "b": 13.954, "c": 8.786}, "sites": [["Ba", "4c", 0, 0.3153, 0.25], ["La", "4a", 0, 0, 0], ["Au", "4c", 0, 0.6142, 0.25], ["O", "4c", 0, 0.929, 0.25], ["O", "8f", 0, 0.3895, 0.5227]], "relaxed_in": "r²SCAN", "starting_structure": "a calculated one from the Open Quantum Materials Database"}, "ground_state": {"method": "r²SCAN", "program": "our DFT code", "energy_above_hull_meV_per_atom": 70, "magnetic_order": "none"}, "notes_on_the_results": {"notes": ["The highest energy at which Ba 5p holds most of the states is −10.82 eV, and the next band begins 5.50 eV above that."]}, "run_times": {"this_property": ["Our DFT code, r²SCAN single point with density of states, 2 runs (12 atoms, 147 k-points, 1,575-point k-mesh for the density of states): 30 to 31 s each on 16 vCPUs (AMD EPYC).", "Of these, the runs added for the analysis of the shells (methods run: r²SCAN) used 8.0 vCPU-minutes.", "Of these, the runs added for the analysis of the band edges (methods run: r²SCAN) used 8.3 vCPU-minutes.", "A calculation may also rest on runs that weren't added for it."]}}